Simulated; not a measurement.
{"fragment": "N2", "formula": "N2", "covered_by": "(EtCp)*, 3 in the cell, or 1.9 a nm²", "abbreviations": {"EtCp": "ethylcyclopentadienyl, C7H9"}, "face": "Rh(111)", "about": "Part of a network of reactions for the thermal atomic layer deposition of Rh on itself. The slab was cut from the crystal at rev-vdW-DF2's lattice (a = 3.811 Å), and is 6.6 Å thick, with its lowest 50% of atoms held. In rev-vdW-DF2's tests of this slab with Cl, CO and an adatom, a finer k-mesh than the energies' moved an energy of adsorption by up to 0.01 eV (0.6%), a wider cell (where the site was the same) by 0.04 eV (2.1%), and more held layers by 0.06 eV (3.0%), where the percentages are of those energies' mean size. The clean slab has no moment in rev-vdW-DF2, but r²SCAN+rVV10 has a magnetic state that is 3 meV an atom lower, which isn't used.", "method": "Plane-wave PAW DFT in our DFT code. rev-vdW-DF2 made the structures and vibrations, from starts that learned potentials proposed, and r²SCAN+rVV10, optB88-vdW and RPBE are single points on those structures. optB88-vdW is close kin to rev-vdW-DF2, so their agreement shows little. RPBE has no dispersion, so it binds large fragments too weakly, to the slab and to each other. A star marks what is adsorbed. Energies are electronic, with no zero-point energy unless they say so. PET-MAD ran with D3 dispersion. The slab is Rh100, with its lowest 50 atoms held, in a cell of 1.57 nm² by 25 Å, with a dipole correction. Its k-mesh is 2×2 shifted for structures and 3×3 for energies, which are extrapolated from a Gaussian smearing of 0.2 eV. Each energy had a search for lower electronic states. rev-vdW-DF2's also tested for a magnet, and the other methods have spin only where it found one. In a bond or a structure the slab's atoms are marked (s) and the layer's (l), and z is from the slab's highest atom under the layer alone. Atoms count as bonded within 1.22 times the sum of their covalent radii plus 0.1 Å, and hollows of different stacking aren't told apart. Wavenumbers are with the slab held still, so by the reduced mass the stretch of a bond to one of its atoms is too low, by up to about half where that atom is much the lighter. The layer is held still too, so the stretch of a heavy atom's bond to one of its light atoms can be several times too low. The layer's copies are spectators, and whatever the equation names is added to them. Every structure has that same count, which stay whole on the slab but are arranged anew, and its energy is taken against the layer alone, as its own search arranged it, which needn't be the lowest way. What is added can squeeze the spectators into the rest of a small cell, which can cost more than on a wide face at this coverage. Only a metal atom that is added, bare or in a complex, may bond to spectators, and not if one of its ligands is their like. Any other bond to one counts as another species, and so as another step. Whether such a layer would form, or last at a process's temperature, isn't tested here.", "the_layer_alone_in_rev-vdW-DF2": {"copies_by_their_bonds": {"C to 1 Rh (×5)": 3}}, "known_errors": ["Against 9 binding energies of H, O and small molecules on Ru, Rh and Ir, derived from measurements, the mean absolute error was 0.33 eV (29% of the mean size) in rev-vdW-DF2, 0.49 (43%) in r²SCAN+rVV10, 0.33 (29%) in optB88-vdW and 0.29 (25%) in RPBE. In rev-vdW-DF2, all of them were too strong. RPBE's error is mostly that of NH₃ and two alkanes, which it binds too weakly or not at all. In rev-vdW-DF2, 7 differences between them of over 0.2 eV (0.61 on average) were 25% off, and 100% had the right sign. So rev-vdW-DF2 missed our pass mark (0.2 eV and 25%, with differences under 50% off and 85% right in sign). Trends between faces are barely tested. No measured case had a halogen, a precursor or a large ligand, or was on Mo or a compound.", "That check is of clean faces. Among spectators only two values were checked, water's binding among O on Ru and CO's barrier to burning among O on Rh (with 0.44 of a layer, against the measured 0.5), and the mean absolute error was 0.18 eV (20% of the mean size) in rev-vdW-DF2, 0.33 (37%) in r²SCAN+rVV10, 0.18 (21%) in optB88-vdW and 0.27 (30%) in RPBE. These are too few for a pass.", "A lower arrangement may exist. A fragment that is no step's reactant has seldom had such a start.", "Of 161 random states and tops on covered faces, a search twice as long from another seed found one lower by over 0.1 eV for 29 (18%), by 1.12 eV at most, and only a higher one for 25. It found one for 1 of the 2 that had none.", "In 14 random cases with no spin in the narrower cells, VASP's r²SCAN+rVV10 gave the saddles' heights over their two ends within 0.008 eV of this program's on average (1.0% of their mean size), and 0.04 eV at worst."], "search": "The learned potential PET-MAD relaxed 73 starts, and then 32 changes to the lowest. Another learned potential relaxed the lowest again. DFT relaxed 4 of the proposed structures.", "reaction": "N2(g) → N2*", "its_energy_eV": {"covered": {"rev-vdW-DF2": -0.64, "r²SCAN+rVV10": -0.76, "optB88-vdW": -0.65, "RPBE": -0.04, "range": "0.72 eV, 138% of their mean size (0.12 eV without RPBE)", "signs": "agree"}, "clean": {"rev-vdW-DF2": -0.64, "r²SCAN+rVV10": -0.76, "optB88-vdW": -0.63, "RPBE": -0.21}}, "rise_from_the_clean_face_eV": {"rev-vdW-DF2": 0.0, "r²SCAN+rVV10": 0.0, "optB88-vdW": -0.02, "RPBE": 0.17, "range": "0.19 eV, of values near zero (0.02 eV without RPBE)", "signs": "too near zero to tell"}, "in_rev-vdW-DF2": {"bonded": "N to 1 Rh", "bonded_on_the_clean_face": "N to 1 Rh", "bonds_to_the_slab_Å": {"N2–Rh(s)": [1.9]}, "own_bonds_Å": {"N1–N2": 1.13}, "bader_charge_e": -0.28, "bader_charges_e": {"N1": -0.03, "N2": -0.25}, "work_function_eV": {"the_layer_alone": 3.77, "with_it": 3.9}, "wavenumbers_cm-1": "85 88 344 352 362 2088", "to_the_nearest_spectators_Å": ["N2–H(l) 2.59", "N1–H(l) 2.76", "N1–H(l) 3.12"], "structure_Å": "N1 0.00 0.00 2.94; N2 -0.07 0.16 1.83; Rh(s) -0.21 0.36 -0.06; H(l) -2.14 1.67 2.26; H(l) 1.63 2.13 3.59; H(l) 2.82 -1.20 2.35"}, "notes": ["Some of the clean face's values are from a cell of another width."], "run_times": ["a search for a fragment's layers with the learned potential PET-MAD (196 atoms): 5,414 s on 16 vCPUs (AMD EPYC).", "anneals by molecular dynamics, and relaxations with a learned potential, and not DFT (148 atoms): 151 s on one shared H100.", "relaxations with a learned potential, and not DFT, 2 runs (148 to 150 atoms): 1 to 2 s each on one shared H100.", "rev-vdW-DF2 relaxation of a slab in our DFT code, 8 runs (148 to 150 atoms): 280 to 980 s each on 16 vCPUs (AMD EPYC, Intel Xeon).", "rev-vdW-DF2 single point on a slab in our DFT code, with a search for lower electronic states, 4 runs (148 to 150 atoms): 108 to 1,848 s each on 16 vCPUs (AMD EPYC, Intel Xeon).", "a search for a fragment's poses with the learned potential PET-MAD (102 atoms): 152 s on 16 vCPUs (AMD EPYC).", "a search for a fragment's poses among spectators with the learned potential PET-MAD (150 atoms): 422 s on 16 vCPUs (AMD EPYC).", "r²SCAN+rVV10 single point on a slab in our DFT code, with a search for lower electronic states, 2 runs (148 to 150 atoms): 562 to 956 s each on 16 vCPUs (AMD EPYC, Intel Xeon).", "optB88-vdW single point on a slab in our DFT code, with a search for lower electronic states, 2 runs (148 to 150 atoms): 185 to 225 s each on 16 vCPUs (AMD EPYC).", "RPBE single point on a slab in our DFT code, with a search for lower electronic states, 2 runs (148 to 150 atoms): 149 to 192 s each on 16 vCPUs (AMD EPYC).", "rev-vdW-DF2 force constants of an adsorbate by finite differences in our DFT code (150 atoms): 472 s on 16 vCPUs (AMD EPYC)."]}